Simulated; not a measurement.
{"formula": "Sr2IrZn", "space_group": "Amm2", "property": "Mössbauer parameters", "of": {"nucleus": "193Ir"}, "method": {"name": "r²SCAN", "program": "dft", "known_error": "These runs use's own PAW data, which differ from the ground state's."}, "notes": ["Spin–orbit coupling is left out, which can move the gradients at and beside Ir. In our tests it moved some heavy elements' by next to nothing, and Bi's in Bi₂Se₃ by over half."], "caution": "The crystal's structure or ground state is in some doubt; see the notes after the results.", "values": {"sites": {"Ir": {"isomer_shift_mm_per_s": 1.55, "quadrupole_splitting_mm_per_s": 1.66, "Vzz_1e21_V_per_m2": 10.4, "asymmetry": 0.44, "Vzz_axis": "along b"}}}, "structure": {"cell": {"a": 4.397, "b": 4.55, "c": 11.13}, "sites": [["Sr", "2a", 0, 0, 0], ["Sr", "2b", 0.5, 0, 0.2827], ["Ir", "2a", 0, 0, 0.6934], ["Zn", "2b", 0.5, 0, 0.5902]], "relaxed_in": "r²SCAN", "starting_structure": "a calculated one from the Alexandria database"}, "ground_state": {"method": "r²SCAN", "program": "dft", "energy_above_hull_meV_per_atom": 51, "magnetic_order": "none"}, "notes_on_the_results": {"notes": ["The parameters are for atoms at rest. Velocities are for the γ ray of 73 keV. The splitting has the sign of eQVzz, for the ground level's tabulated quadrupole moment Q of +751 mb (Stone, IAEA, INDC(NDS)-0833, 2021).", "By Löwdin's projections in the DFT code, Ir's d orbitals hold 8.45 electrons, and dxy + dx²−y² − (dxz + dyz)/2 − dz² is −0.07, with z along the axis of Vzz. These counts move charge from anions to cations, so they compare only between sites with like neighbours, and to about 0.03 electron. A positive imbalance makes Vzz more positive, but uneven p orbitals, which aren't counted, often outweigh it.", "The isomer shift is against Ir metal, from the density at the nucleus by a straight line that is fitted to the measured shifts of 7 sites. So few sites make the known error itself unsure, and five of them are complex ions, which we calculated in salts of our own choice.", "The remaining notes are on the crystal's structure and ground state.", "The crystal lies 51 meV per atom above another structure of this formula, one from OQMD in space group R3m."]}, "run_times": {"this_property": ["r²SCAN single point with electric field gradients (4 atoms, 9,000 k-points): 4.0 min on 4 vCPUs (Intel Xeon).", "r²SCAN single point with electric field gradients on a coarser k-mesh as a check (4 atoms, 3,600 k-points): 48 s on 4 vCPUs (Intel Xeon).", "r²SCAN single point (4 atoms, 1,944 k-points): 47 s on 4 vCPUs (AMD EPYC).", "Together these used 22 vCPU-minutes."]}}